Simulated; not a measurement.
{"formula": "NiSnTe", "space_group": "Pmn2_1", "property": "surface energy and work function", "of": {"face": "(0 1 0)", "termination": "Te, with Ni at 0.80 Å beneath it as cut"}, "method": {"name": "r²SCAN on a slab", "program": "dft", "known_error": "In our r²SCAN tests, work functions were 0.2 eV too low on average and up to 0.7 (37 faces of 16 crystals), and five elements' mean surface energies within 21% of measurement; compounds' are untested."}, "notes": ["The slab has no spin, so any moment that Ni would take up at the face is left out.", "The surface stress is rough: in our test on one face of a metal, it went from 0.8 to 1.9 N/m with the mesh and the thickness.", "The cut breaks 9.8 Ni–Te (2.55 Å) bonds per nm², for the two new faces together.", "The slab is bare and stoichiometric. A learned potential (PET-OMat) chose its cut and starting positions, from which r²SCAN relaxed it. A reconstruction may have been missed, and no other thickness was tried.", "The values leave out spin–orbit coupling."], "structure": {"cell": {"a": 3.848, "b": 6.331, "c": 5.32}, "sites": [["Ni", "2a", 0, 0.2426, 0], ["Sn", "2a", 0, 0.6034, 0.223], ["Te", "2a", 0, 0.8836, 0.7839]], "relaxed_in": "r²SCAN", "starting_structure": "a calculated one from the Alexandria database", "slab": {"atoms": 12, "thickness_A": 12.7, "surface_cell": {"a": 3.85, "b": 5.32, "gamma": 90.0}}}, "values": {"surface_energy_J_per_m2": 0.63, "work_function_eV": 4.99, "tensile_surface_stress_averaged_over_directions_N_per_m": 1.2, "outer_atoms_move_out_from_slab_middle_A": {"Te": 0.07}}, "ground_state": {"method": "r²SCAN", "program": "dft", "energy_above_hull_meV_per_atom": 19, "magnetic_order": "none"}, "notes_on_the_results": {"notes": ["The remaining notes are on the crystal's structure and ground state.", "Another structure of this formula, one built by analogy in space group Pbca, lies 14 meV per atom below the crystal."]}, "run_times": {"this_property": ["The learned potential PET-OMat, first guess at the structure, which DFT may not use (6 atoms): 7 s on 4 vCPUs (AMD EPYC).", "The learned potential PET-OMat, screening and relaxations of candidate slabs, 3 runs (at most 112 atoms): from 35 s (1 face) to 3.4 min (14 faces) on 16 vCPUs, summing to 4.7 min.", "r²SCAN relaxation in a fixed cell, 5 runs (cell with vacuum): from 22 s (12 atoms, 70 k-points, 4 steps) to 2.9 min (48 atoms, 25 k-points, 7 steps) on 16 vCPUs (Intel Xeon), summing to 8.3 min.", "r²SCAN single point, 10 runs: from 14 s (6 atoms, 1,815 k-points) to 2.7 min (48 atoms, 56 k-points, cell with vacuum) on 16 vCPUs (Intel Xeon), summing to 10 min.", "Together these used 6.3 vCPU-hours.", "These runs were for 5 cuts of its faces together."]}}